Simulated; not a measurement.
{"series": "Selective deposition: HfCl₄ [hafnium tetrachloride] on a layer of each inhibitor on bare tetragonal W₂N(001), of the β-Mo₂N type", "what_changes": "the inhibitor", "about": "These values are gathered from the members' own records, and the series may have further members that aren't given here. A pair of members is compared in the methods that have both. The methods disagree on it if two put it in opposite orders, each by more than any stated margin, and it's otherwise too close to tell if one is within that margin. Signs are counted likewise. A percentage is null where the mean size is within the margin. Agreement between methods doesn't show that they're right.", "quantities": [{"quantity": "the whole precursor's adsorption energy on the full layer, in eV", "methods_and_checks": ["Plane-wave PAW DFT on slabs in the DFT code. Learned potentials proposed the structures, r²SCAN+rVV10 converged them, and any other method is a single point on those. Energies have no zero-point terms. Each member has the fastest of its searched reactions, by transition-state theory at 250 °C and 10 Pa, so the sort can change along the series. A product can fall back until its by-product leaves, or until a further step uses it up, which is assumed to take a second. An H atom that splits off an arriving molecule on a metal is assumed not to return. The layer is one packing in a small periodic cell, on an ideal slab, and a missing molecule repeats in every cell. A real layer has a range of gaps, and boundaries and dirt, and can spread aside to make room. A co-reactant can also change it, as by hydrolysing a silane's remaining ligands. So these numbers don't say whether a real film grows. No barrier in a layer has been checked against a measurement. Forty cases on layers were searched again, from another seed and with twice the effort. In r²SCAN+rVV10, 76 bound states moved by 0.06 eV on average (5% of the binding), and three were lower by 0.2 to 0.9 eV. 126 reactions' tops moved by 0.15 eV (13% of their mean distance from the gas's level): 12 were lower by 0.2 to 1.3 eV, and 14 higher by 0.2 to 1.0. So the fastest rate at 250 °C moved over a hundredfold on 17 of 75 faces. Both searches share their potentials and their rules for sites, and can miss the same path. These are calculated steps on ideal slabs, and no forecast of whether or where a film grows, even where the methods agree. A rule that we built on such steps called 22 of 50 published cases of selective deposition rightly (44%), where always saying “no selectivity” gets 25."], "members": [{"member": "aniline", "r²SCAN+rVV10": -1.08, "rev-vdW-DF2": -0.93, "optB88-vdW": -1.2}]}, {"quantity": "the whole precursor's adsorption energy on the layer with one molecule missing, in eV", "methods_and_checks": ["Plane-wave PAW DFT on slabs in the DFT code. Learned potentials proposed the structures, r²SCAN+rVV10 converged them, and any other method is a single point on those. Energies have no zero-point terms. Each member has the fastest of its searched reactions, by transition-state theory at 250 °C and 10 Pa, so the sort can change along the series. A product can fall back until its by-product leaves, or until a further step uses it up, which is assumed to take a second. An H atom that splits off an arriving molecule on a metal is assumed not to return. The layer is one packing in a small periodic cell, on an ideal slab, and a missing molecule repeats in every cell. A real layer has a range of gaps, and boundaries and dirt, and can spread aside to make room. A co-reactant can also change it, as by hydrolysing a silane's remaining ligands. So these numbers don't say whether a real film grows. No barrier in a layer has been checked against a measurement. Forty cases on layers were searched again, from another seed and with twice the effort. In r²SCAN+rVV10, 76 bound states moved by 0.06 eV on average (5% of the binding), and three were lower by 0.2 to 0.9 eV. 126 reactions' tops moved by 0.15 eV (13% of their mean distance from the gas's level): 12 were lower by 0.2 to 1.3 eV, and 14 higher by 0.2 to 1.0. So the fastest rate at 250 °C moved over a hundredfold on 17 of 75 faces. Both searches share their potentials and their rules for sites, and can miss the same path. These are calculated steps on ideal slabs, and no forecast of whether or where a film grows, even where the methods agree. A rule that we built on such steps called 22 of 50 published cases of selective deposition rightly (44%), where always saying “no selectivity” gets 25."], "members": [{"member": "aniline", "r²SCAN+rVV10": -3.08, "rev-vdW-DF2": -2.57, "optB88-vdW": -2.61}]}, {"quantity": "the energy of the fastest reaction's top on the layer with one molecule missing, from the reactants, in eV", "methods_and_checks": ["Plane-wave PAW DFT on slabs in the DFT code. Learned potentials proposed the structures, r²SCAN+rVV10 converged them, and any other method is a single point on those. Energies have no zero-point terms. Each member has the fastest of its searched reactions, by transition-state theory at 250 °C and 10 Pa, so the sort can change along the series. A product can fall back until its by-product leaves, or until a further step uses it up, which is assumed to take a second. An H atom that splits off an arriving molecule on a metal is assumed not to return. The layer is one packing in a small periodic cell, on an ideal slab, and a missing molecule repeats in every cell. A real layer has a range of gaps, and boundaries and dirt, and can spread aside to make room. A co-reactant can also change it, as by hydrolysing a silane's remaining ligands. So these numbers don't say whether a real film grows. No barrier in a layer has been checked against a measurement. Forty cases on layers were searched again, from another seed and with twice the effort. In r²SCAN+rVV10, 76 bound states moved by 0.06 eV on average (5% of the binding), and three were lower by 0.2 to 0.9 eV. 126 reactions' tops moved by 0.15 eV (13% of their mean distance from the gas's level): 12 were lower by 0.2 to 1.3 eV, and 14 higher by 0.2 to 1.0. So the fastest rate at 250 °C moved over a hundredfold on 17 of 75 faces. Both searches share their potentials and their rules for sites, and can miss the same path. These are calculated steps on ideal slabs, and no forecast of whether or where a film grows, even where the methods agree. A rule that we built on such steps called 22 of 50 published cases of selective deposition rightly (44%), where always saying “no selectivity” gets 25."], "members": [{"member": "aniline", "note": "HfCl₄ → HfCl₃* + Cl*. Somewhere on its path other bonds changed too, or an inhibitor was pushed up.", "r²SCAN+rVV10": -3.08, "rev-vdW-DF2": -2.71, "optB88-vdW": -2.74}]}]}